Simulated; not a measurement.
{"formula": "AgGa2", "space_group": "P-3m1", "property": "relaxed structure and formation energy", "method": {"name": "r²SCAN", "program": "dft", "known_error": "On alloys and other crystals with few anions or none in our tests, it missed measured formation enthalpies by 0.05 eV per atom and volumes by 1.5% on average. Its competing phases and elements may have used any of our builds. Put on one zero, their energies agreed within 0.13 meV per atom in nine of ten, but about one magnetic run in fifty ended in another state."}, "notes": ["The hull is built from a list of measured and predicted phases of these elements, in the same method. Most of those were relaxed by a learned potential and then loosely by DFT, which in a few left the potential's cell as it was.", "In our tests the cohesive energies of 22 transition metals missed by 0.4 eV per atom on average, and a compound carries its elements' errors in proportion.", "The states at the Fermi level are averaged over about 0.1 eV.", "The formation energy is relative to fcc Ag and α-Ga."], "structure": {"cell": {"a": 3.064, "c": 6.335}, "sites": [["Ag", "1a", 0, 0, 0], ["Ga", "2d", "1/3", "2/3", 0.3342]], "relaxed_in": "r²SCAN", "before_relaxation": {"source": "a calculated one from the Alexandria database", "space_group": "C2/m", "cell": {"a": 5.28, "b": 3.216, "c": 6.371, "beta": 90.59}, "sites": [["Ag", "2a", 0, 0, 0], ["Ga", "4i", 0.3329, 0, 0.665]]}}, "values": {"formation_energy_eV_per_atom": 0.047, "energy_above_hull_meV_per_atom": 53, "cohesive_energy_eV_per_atom": 2.8, "band_gap_eV": 0.0, "states_at_fermi_level_per_eV_per_atom": 0.26, "unenhanced_sommerfeld_coefficient_mJ_per_K2_per_mol_of_atoms": 0.6, "density_g_per_cm3": 7.97, "volume_Å3_per_atom": 17.17, "magnetic_order": "none", "dimensions_of_bonding": 3, "is_polar": false, "nearest_neighbours_Å": {"Ga–Ga": 2.75, "Ag–Ga": 2.76}, "neighbours": {"Ag": "6 Ga at 2.76 Å and 6 Ag at 3.06 Å [cuboctahedron]", "Ga": "9 Ga (3 at 2.75 and 6 at 3.06 Å) and 3 Ag at 2.76 Å [cuboctahedron]"}, "lowest_mixture_of_other_formulas": [{"formula": "Ga", "share_of_atoms": 0.556}, {"formula": "Ag3Ga", "space_group": "R3", "share_of_atoms": 0.444, "formation_energy_eV_per_atom": -0.014, "structure_is_by_analogy": true}], "energy_above_that_mixture_meV_per_atom": 53}, "notes_on_the_results": {"notes": ["DFT reaches this structure both by itself and after a learned potential has taken the relaxation's first steps. No distortion of lower symmetry was looked for, except any that an order of spins or orbitals brings, so the crystal may be unstable against one.", "The crystal's relaxation began in space group C2/m with 3 atoms in the primitive cell, and ended within 0.03 Å of the higher symmetry of space group P-3m1.", "Another structure of this formula, one built by analogy with a form of CuGa₂, in space group P4/mmm, lies 1 meV per atom above the crystal, which counts as a tie, and its volume is about 5% larger.", "No lower state came from starting with parallel spins."]}, "run_times": {"relaxation_and_ground_state": ["The learned potential PET-MAD, first guess at the structure, which DFT may not use (3 atoms): 13 s on 4 vCPUs (AMD EPYC).", "r²SCAN single point, 5 runs (3 atoms): from 6 s (192 k-points, spin-polarised) to 25 s (720 k-points, spin-polarised, light settings) on 4 vCPUs (Intel Xeon), summing to 60 s.", "r²SCAN relaxation, 4 runs (3 atoms): from 10 s (288 k-points, 5 steps) to 41 s (720 k-points, 18 steps) on 4 vCPUs (Intel Xeon), summing to 2.0 min.", "r²SCAN relaxation (3 atoms, 4,356 k-points, 7 steps): 16 s on 16 vCPUs (AMD EPYC).", "r²SCAN single point with band energies (3 atoms, 845 k-points, bands at 1,079 k-points): 21 s on 4 vCPUs (Intel Xeon).", "Together these used 19 vCPU-minutes."]}}